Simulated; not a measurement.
{"formula": "Sc3PdSi3", "space_group": "C2/m", "property": "orbital make-up of the electronic states", "method": {"name": "r²SCAN, with Löwdin's projections of the states", "program": "our DFT code", "known_error": "In our tests on 61 crystals, our DFT code and VASP agreed within 0.05 eV on a centre and 1 point on a share nine times in ten, but another choice of orbitals often changes a share by 10 to 60% of itself, and typically moves a centre by 0.1 eV, or by 0.3 for an early metal's d and 0.7 for a metal's p."}, "notes": ["Our DFT code projects the states on free atoms' orbitals, made orthogonal by Löwdin's method, and our own script averages over energy, so counts and shares are approximate.", "A shell's centre is the mean energy of the middle 80% of its filled states, over all its element's atoms, and its marks are the means around their 10% and 90% points. Its count includes its share of the bonds, so a formally empty shell has one too.", "Energies are from the Fermi level, and states are counted down to −12 eV, or −17 for Sc 3d and Si 3p. A shell may have gaps between its marks, so its centre is a mean and needn't be a level. Weight in a distant band can pull a mark far out, and the centre too.", "Densities of states are of both spins, and are converged to about 5%, except beside narrow peaks and in dips. Those at the Fermi level are averaged over about 0.1 eV, so beside a steep edge they take in its tail.", "The rest of the states lies in shells that aren't named, such as most elements' outer s, or in no orbital, as between the atoms. Most metals' empty p shells aren't projected on, so their neighbours' counts and shares take in part of that weight.", "The d shell of Sc is wide enough to take in part of the neighbours' states, so its weight in the filled states and at the Fermi level can be too high."], "caution": "The crystal's structure or ground state is in some doubt; see the notes after the results.", "values": {"filled_shells": {"Sc 3d": {"electrons_per_atom": 1.9, "centre_eV": -1.92, "lower_mark_eV": -6.0, "upper_mark_eV": -0.3}, "Pd 4d": {"electrons_per_atom": 9.2, "centre_eV": -4.19, "lower_mark_eV": -5.7, "upper_mark_eV": -2.2}, "Si 3p": {"electrons_per_atom": 3.2, "centre_eV": -3.22, "lower_mark_eV": -6.6, "upper_mark_eV": -1.0}}, "states_at_the_fermi_level_per_eV_per_atom": 0.4, "mean_states_per_eV_per_atom_in_ranges_from_the_fermi_level": {"−1.5 to 0 eV": 0.49, "−0.3 to 0 eV": 0.43, "0 to 0.3 eV": 0.38, "0 to 1.5 eV": 0.5}, "shares_at_the_fermi_level_percent": {"Sc 3d": 66, "Si 3p": 20, "Pd 4d": 6, "the rest": 8}, "states_at_the_fermi_level_per_eV_per_atom_of_its_element": {"Sc 3d": 0.61, "Pd 4d": 0.17, "Si 3p": 0.18}}, "structure": {"cell": {"a": 10.027, "b": 4.035, "c": 12.905, "beta": 109.95}, "sites": [["Sc", "4i", 0.021, 0, 0.375], ["Sc", "4i", 0.1032, 0, 0.9228], ["Sc", "4i", 0.2379, 0, 0.2241], ["Pd", "4i", 0.2601, 0, 0.597], ["Si", "4i", 0.3778, 0, 0.4513], ["Si", "4i", 0.3843, 0, 0.925], ["Si", "4i", 0.4708, 0, 0.7697]], "relaxed_in": "r²SCAN", "starting_structure": "a calculated one from the Alexandria database"}, "ground_state": {"method": "r²SCAN", "program": "our DFT code", "energy_above_hull_meV_per_atom": 14, "magnetic_order": "none"}, "notes_on_the_results": {"notes": ["Within 1.5 eV of the Fermi level the density of states, per eV and atom and averaged over about 0.1 eV, is highest (0.74) at −0.45 eV. Within 1.5 eV of the Fermi level it is lowest (0.37) at +0.15 eV.", "The remaining notes are on the crystal's structure and ground state.", "The crystal lies 14 meV per atom above another structure of this formula, one built by analogy with a form of Sc₃PtSi₃, in space group Pnma."]}, "run_times": {"this_property": ["Our DFT code, r²SCAN single point with density of states (14 atoms, 10×10×10 k-mesh, 18×18×18 k-mesh for the density of states): 4.2 min on 16 vCPUs (AMD EPYC)."]}}